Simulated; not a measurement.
{"step": "HI* → H* + I*", "face": "Ru(0001)", "about": "Part of a network of reactions for the thermal atomic layer deposition of Ru on itself. The slab was cut from the crystal at rev-vdW-DF2's lattice (a = 2.711, c = 4.276 Å), and is 6.4 Å thick, with its lowest 50% of atoms held. In rev-vdW-DF2's tests of this slab with Cl, CO and an adatom, a finer k-mesh than the energies' moved an energy of adsorption by up to 0.01 eV (0.5%), a wider cell (where the site was the same) by 0.01 eV (0.6%), and more held layers by 0.07 eV (3.3%), where the percentages are of those energies' mean size.", "method": "Plane-wave PAW DFT in our DFT code. rev-vdW-DF2 made the structures and vibrations, from starts that learned potentials proposed, and r²SCAN+rVV10, optB88-vdW and RPBE are single points on those structures. optB88-vdW is close kin to rev-vdW-DF2, so their agreement shows little, and RPBE has no dispersion, so it binds large fragments too weakly. A star marks what is adsorbed. Each fragment is alone in its cell on a clean face, where a film that grows is crowded and rough. Energies are electronic, with no zero-point energy unless they say so. The slab is Ru64, with its lowest 32 atoms held, in a cell of 1.02 nm² by 22.5 Å, with a dipole correction. Its k-mesh is 2×2 shifted for structures and 3×3 shifted for energies, which are extrapolated from a Gaussian smearing of 0.2 eV. Each energy had a search for lower electronic states. rev-vdW-DF2's also tested for a magnet, and the other methods have spin only where it found one. Wavenumbers are with the slab held still, so by the reduced mass the stretch of a bond to one of its atoms is too low, by up to about half where that atom is much the lighter. Reactants and products are each at their lowest found, and apart, from runs that aren't among those timed here. Free molecules and solids were relaxed in rev-vdW-DF2 too, in cells and meshes of their own, and each method has one cutoff for them and the slab. Atoms count as bonded within 1.22 times the sum of their covalent radii plus 0.1 Å, and hollows of different stacking aren't told apart.", "search": "The learned potential PET-MAD began 18 scans and 40 guesses with the bonds half made, and refined the lowest, which it also tried at 24 other places. Another learned potential climbed from 32 copies of the lowest tops. DFT tried 2 of the lowest paths, and a lower one may exist. Moves between sites and conformers are taken to be faster than the step. One calculator jumped between all these structures, which is the likely cause of any warning on its trajectory's energy.", "known_errors": ["Against 15 barriers of small molecules on Ru, Rh, Ir and NiAl, derived from measurements (three are those of functionals that match molecular beams, one of them RPBE), the mean absolute error was 0.41 eV (46% of the mean size) in rev-vdW-DF2, 0.50 (55%) in r²SCAN+rVV10, 0.35 (39%) in optB88-vdW and 0.16 (18%) in RPBE. On average rev-vdW-DF2 put the 7 from the gas 0.56 eV (77%) too low, the 5 splittings on the surface 0.29 eV (31%) too low and the 3 recombinations 0.28 eV (22%) too high. In rev-vdW-DF2, 29 differences between them of over 0.2 eV (0.87 on average) were 58% off, and 86% had the right sign. So rev-vdW-DF2 missed our pass mark (0.2 eV and 25%, with differences under 50% off and 85% right in sign). RPBE met it. Trends between faces are barely tested. No measured case had a halogen, a precursor or a large ligand, or was on Mo or a silicide.", "A random 162 steps were searched again on PET-MAD alone, about three times as hard and from another seed. In rev-vdW-DF2 its top was over 0.1 eV lower (about 14% of a typical barrier) in 24, and that much higher in 11. Only 10 of the lower ones were converged saddles that lead to the products, and those were at most 0.5 eV lower.", "As a test of the program alone, VASP made r²SCAN+rVV10 single points on the same structures for 1099 steps of smaller fragments without spin. Its barriers differed from our DFT code's by a mean 0.004 eV (0.6% of their mean size), and by at most 0.03."], "outcome": "On the lowest proposed path DFT couldn't converge this step's saddle, so the barrier is only an estimate, which may be too high or too low. The top is no stationary point: DFT relaxed it with its reacting coordinates held where PET-MAD's path was highest, and with springs on any other bond within the adsorbate that was about to part. ", "reaction_energy_eV": {"rev-vdW-DF2": -2.42, "r²SCAN+rVV10": -2.64, "optB88-vdW": -2.32, "RPBE": -2.24, "range": "0.40 eV, 17% of their mean size (0.32 eV without RPBE)", "signs": "agree"}, "in_rev-vdW-DF2": {"apart": {"HI*": "I to 1 Ru", "H*": "H to 3 Ru", "I*": "I to 3 Ru"}, "at_the_top": {"bonds_to_the_slab_Å": {"I1–Ru(s)": [2.68]}, "own_bonds_Å": {"I1–H2": 1.67}, "bader_charge_e": 0.12, "bader_charges_e": {"I1": 0.19, "H2": -0.08}, "work_function_eV": {"clean": 5.3, "with_it": 4.65}, "d_band_centre_of_the_bonded_atoms_when_clean_eV": -1.46, "largest_move_of_a_slab_atom_Å": 0.04, "wavenumbers_cm-1": "128i 16 23 100 391 1907", "structure_Å": "I1 0.00 0.00 2.61; H2 0.79 -1.26 3.37; Ru(s) 0.72 -0.10 0.03"}}, "notes": ["No barrier was sought between the gas and its adsorbed state."], "run_times": ["a search for a fragment's poses with the learned potential PET-MAD (66 atoms): 152 s on 16 vCPUs (AMD EPYC).", "a search for a step's saddles with the learned potential PET-MAD (66 atoms): 590 s on 16 vCPUs (AMD EPYC).", "rev-vdW-DF2 search for a saddle and its ends in our DFT code, with the learned potential PET-MAD choosing the steps, 2 runs (66 atoms): 1,218 to 2,039 s each on 16 vCPUs (AMD EPYC, Intel Xeon).", "rev-vdW-DF2 relaxation of a slab in our DFT code (64 atoms): 29 s on 16 vCPUs (AMD EPYC).", "rev-vdW-DF2 single point on a slab in our DFT code, with a search for lower electronic states, 3 runs (64 to 66 atoms): 16 to 310 s each on 16 vCPUs (AMD EPYC).", "r²SCAN+rVV10 single point on a slab in our DFT code, with a search for lower electronic states, 2 runs (64 to 66 atoms): 130 to 168 s each on 16 vCPUs (AMD EPYC).", "optB88-vdW single point on a slab in our DFT code, with a search for lower electronic states, 2 runs (64 to 66 atoms): 32 to 49 s each on 16 vCPUs (AMD EPYC).", "RPBE single point on a slab in our DFT code, with a search for lower electronic states, 2 runs (64 to 66 atoms): 24 to 44 s each on 16 vCPUs (AMD EPYC).", "searches for saddles and their ends with a learned potential, and not DFT (66 atoms): 10 s on one shared H100.", "rev-vdW-DF2 force constants of an adsorbate by finite differences in our DFT code (66 atoms): 152 s on 16 vCPUs (AMD EPYC)."]}